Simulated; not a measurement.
{"series": "A molecule breaks one of a surface atom's bonds (the etchant: NH₃; the proton's relay: none; the surface: α-cristobalite SiO₂(101) with 4.9 single silanols per nm²; the site: 1; the atom's end groups at first: F; the kind of bond: one to the solid; the earlier steps' gas: HF)", "what_changes": "the number of earlier steps on that atom", "about": "These values are gathered from the members' own records, and the series may have further members that aren't given here. A pair of members is compared in the methods that have both. The methods disagree on it if two put it in opposite orders, each by more than any stated margin, and it's otherwise too close to tell if one is within that margin. Signs are counted likewise. A percentage is null where the mean size is within the margin. Agreement between methods doesn't show that they're right.", "quantities": [{"quantity": "the barrier from the lowest earlier minimum on the surface to the saddle, in eV", "methods_and_checks": ["Plane-wave PAW DFT on slabs in VASP 6.6.1, with no zero-point terms. A learned potential proposed the structures, r²SCAN+rVV10 converged them, and any other method is a single point on those. Where 17 saddles from the same search were set against experiments, mostly for small molecules on silicon and metals, r²SCAN+rVV10's energy from the gas was off by 0.38 eV on average (70% of their mean size), and too low in 16. Against seven measured activation energies of eliminations from silanes, halodisilanes and germanes in the gas, r²SCAN+rVV10 with zero-point terms was off by 0.18 eV on average (8%), and missed our mark on the changes between like reactions (0.28 eV off, or about 100% of their mean size). On those molecules ωB97M-V (7%) and CCSD(T) (5%) met our marks. The highest step of one atom's removal didn't predict the measured activation energies of eight whole etches of Si and SiO₂, and missed our mark. Three of those, all by halogens or their atoms, had a stage for which no path to a stable product was found, and the other five were off by 0.8 eV on average (about 80%). These checks, and any counts of repeated searches, are from calculations in our DFT code, another code. The quickest 26 of 28 steps that were searched afresh in both codes had the same sort of outcome, though in one a search found only a part of the path. Their r²SCAN+rVV10 barriers and other energies differed by a mean 0.018 eV (under 2%), and by at most 0.05 eV but for two reaction energies (0.13 and 0.28 eV), whose searches probably found different products. The other 2 weren't compared. RPBE has no dispersion term, so can put a state that dispersion binds, as it does a large adsorbed molecule, far too high. The methods' agreement is therefore also counted without it. A value “on a cluster” is a hybrid's on the slab, corrected to the named method on a cluster that is cut from it, and so isn't independent of that hybrid's."], "members": [{"member": "0, (*O)₃SiF, bond to *O (a back bond)", "note": "Its own record lists a doubt.", "r²SCAN+rVV10": 1.78, "CCSD(T) on a cluster": 2.0, "HSE06-D3(BJ)": 1.83, "rev-vdW-DF2": 1.69, "RPBE": 1.92, "ωB97M-V on a cluster": 1.88}, {"member": "1, (*O)₂SiF₂, bond to *O (a back bond)", "r²SCAN+rVV10": 1.44, "CCSD(T) on a cluster": 1.71, "HSE06-D3(BJ)": 1.5, "rev-vdW-DF2": 1.37, "RPBE": 1.66, "ωB97M-V on a cluster": 1.57}, {"member": "2, (*O)SiF₃, bond to *O (a back bond)", "note": "Its own record lists a doubt.", "r²SCAN+rVV10": 1.59, "CCSD(T) on a cluster": 1.63, "HSE06-D3(BJ)": 1.56, "rev-vdW-DF2": 1.43, "RPBE": 1.29, "ωB97M-V on a cluster": 1.61}], "agreement": {"margin": 0.03, "all methods but CCSD(T) on a cluster and RPBE and ωB97M-V on a cluster": {"on_each_member's_sign": {"agree": 3, "disagree": 0}, "on_each_pair's_order": {"agree": 3, "disagree": 0}}, "all methods": {"on_each_member's_sign": {"agree": 3, "disagree": 0}, "on_each_pair's_order": {"agree": 2, "disagree": 1}}, "HSE06-D3(BJ) against r²SCAN+rVV10": {"on_each_member's_sign": {"agree": 3, "disagree": 0}, "on_each_pair's_order": {"agree": 3, "disagree": 0}, "mean_difference": 0.0267, "mean_absolute_difference_as_percent_of_the_mean_size": 2.9, "mean_absolute_difference_in_changes_between_members_as_percent_of_their_mean_size": 26.5}, "rev-vdW-DF2 against r²SCAN+rVV10": {"on_each_member's_sign": {"agree": 3, "disagree": 0}, "on_each_pair's_order": {"agree": 3, "disagree": 0}, "mean_difference": -0.107, "mean_absolute_difference_as_percent_of_the_mean_size": 6.7, "mean_absolute_difference_in_changes_between_members_as_percent_of_their_mean_size": 26.5}, "CCSD(T) on a cluster against r²SCAN+rVV10": {"on_each_member's_sign": {"agree": 3, "disagree": 0}, "on_each_pair's_order": {"agree": 2, "disagree": 1}, "mean_difference": 0.177, "mean_absolute_difference_as_percent_of_the_mean_size": 11.0, "mean_absolute_difference_in_changes_between_members_as_percent_of_their_mean_size": 67.6}, "RPBE against r²SCAN+rVV10": {"on_each_member's_sign": {"agree": 3, "disagree": 0}, "on_each_pair's_order": {"agree": 2, "disagree": 1}, "mean_difference": 0.02, "mean_absolute_difference_as_percent_of_the_mean_size": 13.7, "mean_absolute_difference_in_changes_between_members_as_percent_of_their_mean_size": 152.9}, "ωB97M-V on a cluster against r²SCAN+rVV10": {"on_each_member's_sign": {"agree": 3, "disagree": 0}, "on_each_pair's_order": {"agree": 3, "disagree": 0}, "mean_difference": 0.0833, "mean_absolute_difference_as_percent_of_the_mean_size": 5.2, "mean_absolute_difference_in_changes_between_members_as_percent_of_their_mean_size": 32.4}}}, {"quantity": "the largest rise on the whole way from the reactants to the products, any desorption included, in eV", "methods_and_checks": ["Plane-wave PAW DFT on slabs in VASP 6.6.1, with no zero-point terms. A learned potential proposed the structures, r²SCAN+rVV10 converged them, and any other method is a single point on those. Where 17 saddles from the same search were set against experiments, mostly for small molecules on silicon and metals, r²SCAN+rVV10's energy from the gas was off by 0.38 eV on average (70% of their mean size), and too low in 16. Against seven measured activation energies of eliminations from silanes, halodisilanes and germanes in the gas, r²SCAN+rVV10 with zero-point terms was off by 0.18 eV on average (8%), and missed our mark on the changes between like reactions (0.28 eV off, or about 100% of their mean size). On those molecules ωB97M-V (7%) and CCSD(T) (5%) met our marks. The highest step of one atom's removal didn't predict the measured activation energies of eight whole etches of Si and SiO₂, and missed our mark. Three of those, all by halogens or their atoms, had a stage for which no path to a stable product was found, and the other five were off by 0.8 eV on average (about 80%). These checks, and any counts of repeated searches, are from calculations in our DFT code, another code. The quickest 26 of 28 steps that were searched afresh in both codes had the same sort of outcome, though in one a search found only a part of the path. Their r²SCAN+rVV10 barriers and other energies differed by a mean 0.018 eV (under 2%), and by at most 0.05 eV but for two reaction energies (0.13 and 0.28 eV), whose searches probably found different products. The other 2 weren't compared. RPBE has no dispersion term, so can put a state that dispersion binds, as it does a large adsorbed molecule, far too high. The methods' agreement is therefore also counted without it. A value “on a cluster” is a hybrid's on the slab, corrected to the named method on a cluster that is cut from it, and so isn't independent of that hybrid's."], "members": [{"member": "0, (*O)₃SiF, bond to *O (a back bond)", "note": "Its own record lists a doubt.", "r²SCAN+rVV10": 1.78, "CCSD(T) on a cluster": 2.0, "HSE06-D3(BJ)": 1.83, "rev-vdW-DF2": 1.69, "RPBE": 1.92, "ωB97M-V on a cluster": 1.88}, {"member": "1, (*O)₂SiF₂, bond to *O (a back bond)", "r²SCAN+rVV10": 1.44, "CCSD(T) on a cluster": 1.71, "HSE06-D3(BJ)": 1.5, "rev-vdW-DF2": 1.37, "RPBE": 1.66, "ωB97M-V on a cluster": 1.57}, {"member": "2, (*O)SiF₃, bond to *O (a back bond)", "note": "Its own record lists a doubt.", "r²SCAN+rVV10": 1.63, "CCSD(T) on a cluster": 1.63, "HSE06-D3(BJ)": 1.56, "rev-vdW-DF2": 1.48, "RPBE": 1.29, "ωB97M-V on a cluster": 1.61}], "agreement": {"margin": 0.03, "all methods but CCSD(T) on a cluster and RPBE and ωB97M-V on a cluster": {"on_each_member's_sign": {"agree": 3, "disagree": 0}, "on_each_pair's_order": {"agree": 3, "disagree": 0}}, "all methods": {"on_each_member's_sign": {"agree": 3, "disagree": 0}, "on_each_pair's_order": {"agree": 2, "disagree": 1}}, "HSE06-D3(BJ) against r²SCAN+rVV10": {"on_each_member's_sign": {"agree": 3, "disagree": 0}, "on_each_pair's_order": {"agree": 3, "disagree": 0}, "mean_difference": 0.0133, "mean_absolute_difference_as_percent_of_the_mean_size": 3.7, "mean_absolute_difference_in_changes_between_members_as_percent_of_their_mean_size": 38.2}, "rev-vdW-DF2 against r²SCAN+rVV10": {"on_each_member's_sign": {"agree": 3, "disagree": 0}, "on_each_pair's_order": {"agree": 3, "disagree": 0}, "mean_difference": -0.103, "mean_absolute_difference_as_percent_of_the_mean_size": 6.4, "mean_absolute_difference_in_changes_between_members_as_percent_of_their_mean_size": 23.5}, "CCSD(T) on a cluster against r²SCAN+rVV10": {"on_each_member's_sign": {"agree": 3, "disagree": 0}, "on_each_pair's_order": {"agree": 2, "disagree": 1}, "mean_difference": 0.163, "mean_absolute_difference_as_percent_of_the_mean_size": 10.1, "mean_absolute_difference_in_changes_between_members_as_percent_of_their_mean_size": 79.4}, "RPBE against r²SCAN+rVV10": {"on_each_member's_sign": {"agree": 3, "disagree": 0}, "on_each_pair's_order": {"agree": 2, "disagree": 1}, "mean_difference": 0.00667, "mean_absolute_difference_as_percent_of_the_mean_size": 14.4, "mean_absolute_difference_in_changes_between_members_as_percent_of_their_mean_size": 164.7}, "ωB97M-V on a cluster against r²SCAN+rVV10": {"on_each_member's_sign": {"agree": 3, "disagree": 0}, "on_each_pair's_order": {"agree": 3, "disagree": 0}, "mean_difference": 0.07, "mean_absolute_difference_as_percent_of_the_mean_size": 5.2, "mean_absolute_difference_in_changes_between_members_as_percent_of_their_mean_size": 44.1}}}, {"quantity": "the saddle's energy from the gas, in eV", "methods_and_checks": ["Plane-wave PAW DFT on slabs in VASP 6.6.1, with no zero-point terms. A learned potential proposed the structures, r²SCAN+rVV10 converged them, and any other method is a single point on those. Where 17 saddles from the same search were set against experiments, mostly for small molecules on silicon and metals, r²SCAN+rVV10's energy from the gas was off by 0.38 eV on average (70% of their mean size), and too low in 16. Against seven measured activation energies of eliminations from silanes, halodisilanes and germanes in the gas, r²SCAN+rVV10 with zero-point terms was off by 0.18 eV on average (8%), and missed our mark on the changes between like reactions (0.28 eV off, or about 100% of their mean size). On those molecules ωB97M-V (7%) and CCSD(T) (5%) met our marks. The highest step of one atom's removal didn't predict the measured activation energies of eight whole etches of Si and SiO₂, and missed our mark. Three of those, all by halogens or their atoms, had a stage for which no path to a stable product was found, and the other five were off by 0.8 eV on average (about 80%). These checks, and any counts of repeated searches, are from calculations in our DFT code, another code. The quickest 26 of 28 steps that were searched afresh in both codes had the same sort of outcome, though in one a search found only a part of the path. Their r²SCAN+rVV10 barriers and other energies differed by a mean 0.018 eV (under 2%), and by at most 0.05 eV but for two reaction energies (0.13 and 0.28 eV), whose searches probably found different products. The other 2 weren't compared. RPBE has no dispersion term, so can put a state that dispersion binds, as it does a large adsorbed molecule, far too high. The methods' agreement is therefore also counted without it. A value “on a cluster” is a hybrid's on the slab, corrected to the named method on a cluster that is cut from it, and so isn't independent of that hybrid's."], "members": [{"member": "0, (*O)₃SiF, bond to *O (a back bond)", "note": "Its own record lists a doubt.", "r²SCAN+rVV10": 0.97, "CCSD(T) on a cluster": 1.22, "HSE06-D3(BJ)": 1.04, "rev-vdW-DF2": 0.9, "RPBE": 1.45, "ωB97M-V on a cluster": 1.1}, {"member": "1, (*O)₂SiF₂, bond to *O (a back bond)", "r²SCAN+rVV10": 0.73, "CCSD(T) on a cluster": 1.03, "HSE06-D3(BJ)": 0.81, "rev-vdW-DF2": 0.68, "RPBE": 1.26, "ωB97M-V on a cluster": 0.89}, {"member": "2, (*O)SiF₃, bond to *O (a back bond)", "note": "Its own record lists a doubt.", "r²SCAN+rVV10": 0.62, "CCSD(T) on a cluster": 0.85, "HSE06-D3(BJ)": 0.7, "rev-vdW-DF2": 0.52, "RPBE": 0.99, "ωB97M-V on a cluster": 0.74}], "agreement": {"margin": 0.03, "all methods but CCSD(T) on a cluster and RPBE and ωB97M-V on a cluster": {"on_each_member's_sign": {"agree": 3, "disagree": 0}, "on_each_pair's_order": {"agree": 3, "disagree": 0}}, "all methods": {"on_each_member's_sign": {"agree": 3, "disagree": 0}, "on_each_pair's_order": {"agree": 3, "disagree": 0}}, "HSE06-D3(BJ) against r²SCAN+rVV10": {"on_each_member's_sign": {"agree": 3, "disagree": 0}, "on_each_pair's_order": {"agree": 3, "disagree": 0}, "mean_difference": 0.0767, "mean_absolute_difference_as_percent_of_the_mean_size": 9.9, "mean_absolute_difference_in_changes_between_members_as_percent_of_their_mean_size": 2.9}, "rev-vdW-DF2 against r²SCAN+rVV10": {"on_each_member's_sign": {"agree": 3, "disagree": 0}, "on_each_pair's_order": {"agree": 3, "disagree": 0}, "mean_difference": -0.0733, "mean_absolute_difference_as_percent_of_the_mean_size": 9.5, "mean_absolute_difference_in_changes_between_members_as_percent_of_their_mean_size": 14.3}, "CCSD(T) on a cluster against r²SCAN+rVV10": {"on_each_member's_sign": {"agree": 3, "disagree": 0}, "on_each_pair's_order": {"agree": 3, "disagree": 0}, "mean_difference": 0.26, "mean_absolute_difference_as_percent_of_the_mean_size": 33.6, "mean_absolute_difference_in_changes_between_members_as_percent_of_their_mean_size": 20.0}, "RPBE against r²SCAN+rVV10": {"on_each_member's_sign": {"agree": 3, "disagree": 0}, "on_each_pair's_order": {"agree": 3, "disagree": 0}, "mean_difference": 0.46, "mean_absolute_difference_as_percent_of_the_mean_size": 59.5, "mean_absolute_difference_in_changes_between_members_as_percent_of_their_mean_size": 45.7}, "ωB97M-V on a cluster against r²SCAN+rVV10": {"on_each_member's_sign": {"agree": 3, "disagree": 0}, "on_each_pair's_order": {"agree": 3, "disagree": 0}, "mean_difference": 0.137, "mean_absolute_difference_as_percent_of_the_mean_size": 17.7, "mean_absolute_difference_in_changes_between_members_as_percent_of_their_mean_size": 11.4}}}, {"quantity": "the adsorption energy, in eV", "methods_and_checks": ["Plane-wave PAW DFT on slabs in VASP 6.6.1, with no zero-point terms. A learned potential proposed the structures, r²SCAN+rVV10 converged them, and any other method is a single point on those. Where 17 saddles from the same search were set against experiments, mostly for small molecules on silicon and metals, r²SCAN+rVV10's energy from the gas was off by 0.38 eV on average (70% of their mean size), and too low in 16. Against seven measured activation energies of eliminations from silanes, halodisilanes and germanes in the gas, r²SCAN+rVV10 with zero-point terms was off by 0.18 eV on average (8%), and missed our mark on the changes between like reactions (0.28 eV off, or about 100% of their mean size). On those molecules ωB97M-V (7%) and CCSD(T) (5%) met our marks. The highest step of one atom's removal didn't predict the measured activation energies of eight whole etches of Si and SiO₂, and missed our mark. Three of those, all by halogens or their atoms, had a stage for which no path to a stable product was found, and the other five were off by 0.8 eV on average (about 80%). These checks, and any counts of repeated searches, are from calculations in our DFT code, another code. The quickest 26 of 28 steps that were searched afresh in both codes had the same sort of outcome, though in one a search found only a part of the path. Their r²SCAN+rVV10 barriers and other energies differed by a mean 0.018 eV (under 2%), and by at most 0.05 eV but for two reaction energies (0.13 and 0.28 eV), whose searches probably found different products. The other 2 weren't compared. RPBE has no dispersion term, so can put a state that dispersion binds, as it does a large adsorbed molecule, far too high. The methods' agreement is therefore also counted without it. A value “on a cluster” is a hybrid's on the slab, corrected to the named method on a cluster that is cut from it, and so isn't independent of that hybrid's."], "members": [{"member": "0, (*O)₃SiF, bond to *O (a back bond)", "note": "Its own record lists a doubt.", "r²SCAN+rVV10": -0.81, "CCSD(T) on a cluster": -0.78, "HSE06-D3(BJ)": -0.79, "rev-vdW-DF2": -0.79, "RPBE": -0.47, "ωB97M-V on a cluster": -0.78}, {"member": "1, (*O)₂SiF₂, bond to *O (a back bond)", "r²SCAN+rVV10": -0.71, "CCSD(T) on a cluster": -0.68, "HSE06-D3(BJ)": -0.69, "rev-vdW-DF2": -0.69, "RPBE": -0.4, "ωB97M-V on a cluster": -0.68}, {"member": "2, (*O)SiF₃, bond to *O (a back bond)", "note": "Its own record lists a doubt.", "r²SCAN+rVV10": -0.97, "CCSD(T) on a cluster": -0.78, "HSE06-D3(BJ)": -0.86, "rev-vdW-DF2": -0.91, "RPBE": -0.3, "ωB97M-V on a cluster": -0.88}], "agreement": {"margin": 0.03, "all methods but CCSD(T) on a cluster and RPBE and ωB97M-V on a cluster": {"on_each_member's_sign": {"agree": 3, "disagree": 0}, "on_each_pair's_order": {"agree": 3, "disagree": 0}}, "all methods": {"on_each_member's_sign": {"agree": 3, "disagree": 0}, "on_each_pair's_order": {"agree": 1, "disagree": 2}}, "HSE06-D3(BJ) against r²SCAN+rVV10": {"on_each_member's_sign": {"agree": 3, "disagree": 0}, "on_each_pair's_order": {"agree": 3, "disagree": 0}, "mean_difference": 0.05, "mean_absolute_difference_as_percent_of_the_mean_size": 6.0, "mean_absolute_difference_in_changes_between_members_as_percent_of_their_mean_size": 34.6}, "rev-vdW-DF2 against r²SCAN+rVV10": {"on_each_member's_sign": {"agree": 3, "disagree": 0}, "on_each_pair's_order": {"agree": 3, "disagree": 0}, "mean_difference": 0.0333, "mean_absolute_difference_as_percent_of_the_mean_size": 4.0, "mean_absolute_difference_in_changes_between_members_as_percent_of_their_mean_size": 15.4}, "CCSD(T) on a cluster against r²SCAN+rVV10": {"on_each_member's_sign": {"agree": 3, "disagree": 0}, "on_each_pair's_order": {"agree": 2, "disagree": 0, "too_close_to_tell": 1}, "mean_difference": 0.0833, "mean_absolute_difference_as_percent_of_the_mean_size": 10.0, "mean_absolute_difference_in_changes_between_members_as_percent_of_their_mean_size": 61.5}, "RPBE against r²SCAN+rVV10": {"on_each_member's_sign": {"agree": 3, "disagree": 0}, "on_each_pair's_order": {"agree": 1, "disagree": 2}, "mean_difference": 0.44, "mean_absolute_difference_as_percent_of_the_mean_size": 53.0, "mean_absolute_difference_in_changes_between_members_as_percent_of_their_mean_size": 138.5}, "ωB97M-V on a cluster against r²SCAN+rVV10": {"on_each_member's_sign": {"agree": 3, "disagree": 0}, "on_each_pair's_order": {"agree": 3, "disagree": 0}, "mean_difference": 0.05, "mean_absolute_difference_as_percent_of_the_mean_size": 6.0, "mean_absolute_difference_in_changes_between_members_as_percent_of_their_mean_size": 23.1}}}, {"quantity": "the reaction energy, in eV", "methods_and_checks": ["Plane-wave PAW DFT on slabs in VASP 6.6.1, with no zero-point terms. A learned potential proposed the structures, r²SCAN+rVV10 converged them, and any other method is a single point on those. Where 17 saddles from the same search were set against experiments, mostly for small molecules on silicon and metals, r²SCAN+rVV10's energy from the gas was off by 0.38 eV on average (70% of their mean size), and too low in 16. Against seven measured activation energies of eliminations from silanes, halodisilanes and germanes in the gas, r²SCAN+rVV10 with zero-point terms was off by 0.18 eV on average (8%), and missed our mark on the changes between like reactions (0.28 eV off, or about 100% of their mean size). On those molecules ωB97M-V (7%) and CCSD(T) (5%) met our marks. The highest step of one atom's removal didn't predict the measured activation energies of eight whole etches of Si and SiO₂, and missed our mark. Three of those, all by halogens or their atoms, had a stage for which no path to a stable product was found, and the other five were off by 0.8 eV on average (about 80%). These checks, and any counts of repeated searches, are from calculations in our DFT code, another code. The quickest 26 of 28 steps that were searched afresh in both codes had the same sort of outcome, though in one a search found only a part of the path. Their r²SCAN+rVV10 barriers and other energies differed by a mean 0.018 eV (under 2%), and by at most 0.05 eV but for two reaction energies (0.13 and 0.28 eV), whose searches probably found different products. The other 2 weren't compared. RPBE has no dispersion term, so can put a state that dispersion binds, as it does a large adsorbed molecule, far too high. The methods' agreement is therefore also counted without it. A value “on a cluster” is a hybrid's on the slab, corrected to the named method on a cluster that is cut from it, and so isn't independent of that hybrid's."], "members": [{"member": "0, (*O)₃SiF, bond to *O (a back bond)", "note": "Its own record lists a doubt. It's to the lowest product found. The path's own is +0.25 eV in r²SCAN+rVV10.", "r²SCAN+rVV10": 0.16, "HSE06-D3(BJ)": 0.22, "rev-vdW-DF2": 0.16, "RPBE": 0.69}, {"member": "1, (*O)₂SiF₂, bond to *O (a back bond)", "note": "It's to the lowest product found, which is at another bond or site than the path. The path's own is +0.22 eV in r²SCAN+rVV10.", "r²SCAN+rVV10": 0.11, "HSE06-D3(BJ)": 0.13, "rev-vdW-DF2": 0.08, "RPBE": 0.44}, {"member": "2, (*O)SiF₃, bond to *O (a back bond)", "note": "Its own record lists a doubt. It's to the lowest product found. The path's own is +0.66 eV in r²SCAN+rVV10.", "r²SCAN+rVV10": 0.58, "HSE06-D3(BJ)": 0.57, "rev-vdW-DF2": 0.5, "RPBE": 0.21}], "agreement": {"margin": 0.03, "all methods but RPBE": {"on_each_member's_sign": {"agree": 3, "disagree": 0}, "on_each_pair's_order": {"agree": 3, "disagree": 0}}, "all methods": {"on_each_member's_sign": {"agree": 3, "disagree": 0}, "on_each_pair's_order": {"agree": 1, "disagree": 2}}, "HSE06-D3(BJ) against r²SCAN+rVV10": {"on_each_member's_sign": {"agree": 3, "disagree": 0}, "on_each_pair's_order": {"agree": 3, "disagree": 0}, "mean_difference": 0.0233, "mean_absolute_difference_as_percent_of_the_mean_size": 10.6, "mean_absolute_difference_in_changes_between_members_as_percent_of_their_mean_size": 14.9}, "rev-vdW-DF2 against r²SCAN+rVV10": {"on_each_member's_sign": {"agree": 3, "disagree": 0}, "on_each_pair's_order": {"agree": 3, "disagree": 0}, "mean_difference": -0.0367, "mean_absolute_difference_as_percent_of_the_mean_size": 12.9, "mean_absolute_difference_in_changes_between_members_as_percent_of_their_mean_size": 17.0}, "RPBE against r²SCAN+rVV10": {"on_each_member's_sign": {"agree": 3, "disagree": 0}, "on_each_pair's_order": {"agree": 1, "disagree": 2}, "mean_difference": 0.163, "mean_absolute_difference_as_percent_of_the_mean_size": 144.7, "mean_absolute_difference_in_changes_between_members_as_percent_of_their_mean_size": 191.5}}}]}